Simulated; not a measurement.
{"formula": "YAgSiS4", "space_group": "P2_1/m", "property": "electronic permittivity and Born charges", "method": {"name": "HSE06 perturbation theory, with the ions held, on the structure from r²SCAN", "program": "dft", "known_error": "In our tests of HSE06 on 19 crystals without moments, the electronic permittivity was typically 2% from the measured one, and at worst 35% too low."}, "notes": ["The indices and the reflectance, at normal incidence, hold well below the gap and above the vibrations, and the polarisability is by Clausius and Mossotti's relation. A single permittivity is a mean over directions, and the single index and the reflectance follow from the mean electronic permittivity. The principal indices are listed lowest first, and the birefringence is their spread.", "Tensors have x along a and y in the plane of a and b, and a Born tensor is that of the atom at its site's listed position, with a row for each direction of the field. An element's sites are numbered in the structure's order.", "The remaining notes are on the crystal's structure and ground state.", "r²SCAN puts Cu's and Ag's filled d levels too high, so such a compound's gap is typically 0.6 to 1.1 eV too narrow, and can close."], "caution": "Some of these results are doubtful; see the notes after them.", "structure": {"cell": {"a": 6.409, "b": 6.636, "c": 7.487, "beta": 96.02}, "sites": [["Ag", "2e", 0.1518, 0.25, 0.0191], ["Y", "2e", 0.2245, 0.25, 0.5571], ["Si", "2e", 0.7217, 0.25, 0.6896], ["S", "2e", 0.49, 0.25, 0.8631], ["S", "2e", 0.6001, 0.25, 0.4172], ["S", "4f", 0.06, 0.5043, 0.2685]], "relaxed_in": "r²SCAN", "starting_structure": "a calculated one from the Alexandria database"}, "values": {"electronic_permittivity": 5.22, "refractive_index": 2.29, "principal_refractive_indices": [2.216, 2.274, 2.363], "birefringence": 0.147, "reflectance_below_the_gap": 0.153, "electronic_polarisability_Å3_per_formula_unit": 22.1, "electronic_permittivity_tensor": [[5.51, 0, -0.21], [0, 5.17, 0], [-0.21, 0, 4.98]], "born_charges_e": [{"site": "Ag", "mean": 1.34, "tensor": [[1.14, 0, 0.12], [0, 1.38, 0], [-0.12, 0, 1.49]]}, {"site": "Y", "mean": 3.63, "tensor": [[4.3, 0, -0.23], [0, 3.48, 0], [-0.01, 0, 3.11]]}, {"site": "Si", "mean": 2.56, "tensor": [[3.42, 0, -0.22], [0, 2.42, 0], [0.05, 0, 1.83]]}, {"site": "S1", "mean": -1.71, "tensor": [[-2.65, 0, 0.49], [0, -0.75, 0], [0.28, 0, -1.74]]}, {"site": "S2", "mean": -1.86, "tensor": [[-2.31, 0, 0], [0, -1.76, 0], [-0.2, 0, -1.51]]}, {"site": "S3", "mean": -1.97, "tensor": [[-1.95, 0.01, -0.08], [-0.01, -2.38, -0.01], [0.01, 0.13, -1.59]]}]}, "ground_state": {"method": "r²SCAN", "program": "dft", "energy_above_hull_meV_per_atom": 56, "magnetic_order": "none"}, "notes_on_the_results": {"notes": ["The structure's stability wasn't tested in HSE06. In r²SCAN a vibration at Γ is imaginary, at 91i cm⁻¹."]}, "run_times": {"this_property": ["HSE06 single point (14 atoms, 3×3×3 k-mesh): 12 s on 16 vCPUs (Intel Xeon).", "HSE06 DFPT permittivity and Born charges with their ground state (14 atoms, 3×3×3 k-mesh, further k-points of its own for the field's response): 3.1 min on 32 vCPUs (Intel Xeon).", "Together these used 1.7 vCPU-hours."]}}